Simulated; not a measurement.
{"formula": "CeI2Br6", "space_group": "C2/c", "property": "refractive index and optical absorption", "method": {"name": "r²SCAN+rVV10 by independent particles, moved to HSE06's gap, without excitons, local fields, phonons or spin–orbit coupling", "program": "dft", "known_error": "In our tests on 54 crystals with direct gaps over 1.2 eV, it missed the refractive index measured below the gap by 3% on average, while Abbe numbers were about a quarter too high, and absorption near the edge was often only half the measured."}, "notes": ["The onsets share the error of HSE06's gap. In our three tests on gaps that end in an empty f level, HSE06 without spin–orbit coupling lay 0 to 1.1 eV above the measured optical gap.", "The remaining notes are on the crystal's structure and ground state.", "r²SCAN leaves the 4f electron of trivalent Ce at the Fermi level, which can make an insulator a metal. A partly filled 4f shell has several states in r²SCAN, and a calculation can end in one that is up to 0.1 eV per atom above the lowest.", "The ground state's two gaps alone don't show whether spin–orbit coupling has inverted the bands.", "With spin–orbit coupling a gap in r²SCAN+rVV10 is usually too narrow, unless the bands are inverted, so it needn't be nearer the real one than the gap without."], "caution": "Some of these results are doubtful; see the notes after them.", "structure": {"cell": {"a": 14, "b": 12.969, "c": 7.716, "beta": 98.78}, "sites": [["Ce", "4e", 0, 0.0868, 0.25], ["I", "8f", 0.1368, 0.5001, 0.1621], ["Br", "8f", 0.1049, 0.0749, 0.9576], ["Br", "8f", 0.1245, 0.2246, 0.406], ["Br", "8f", 0.1343, 0.3534, 0.9095]], "relaxed_in": "r²SCAN+rVV10", "starting_structure": "a calculated one from the Alexandria database"}, "values": {"refractive_index_at_long_wavelengths": 2.23, "electronic_permittivity": 4.96, "refractive_index_at_589_nm": 2.24, "refractive_index_at_589_nm_by_polarisation": {"along a": 1.93, "along b": 2.35, "perpendicular to the ab plane": 2.41}, "birefringence_at_long_wavelengths": 0.339, "birefringence_at_589_nm": 0.475, "abbe_number": null, "onset_of_direct_absorption_at_1_per_μm_eV": 1.18, "onset_above_band_gap_eV": 0.01, "onset_of_direct_absorption_at_10_per_μm_eV": 2.75, "direct_absorption_at_589_nm_per_μm": 5.9, "efficiency_of_an_ideal_solar_cell_0.5_μm_thick_by_direct_absorption_percent": 31.6}, "ground_state": {"method": "r²SCAN+rVV10", "program": "dft", "energy_above_hull_meV_per_atom": 60, "magnetic_order": "none"}, "notes_on_the_results": {"notes": ["Every transition is moved up by 0.91 eV, which makes the least direct gap 1.17 eV, as in HSE06. That is also its band gap.", "The transition across r²SCAN+rVV10's least direct gap, at Γ, is forbidden or nearly so: its Kane energy 2|p|²/m is under 0.01 eV. No transition at that point up to 3.0 eV higher has a mean Kane energy of 1 eV.", "Some polarisation reaches 1 per μm at 1.17 eV, and at 1.32 eV all of them do, a spread of 0.15 eV. The first polarisation lies at 6° from a and the last along b, 90° apart.", "Up to 8 eV, the mean ε₂, smoothed by 0.1 eV, has 5 peaks, of which the lowest in energy and the most prominent are 1.4 at 1.6 eV, 2.7 at 3.5 eV, 7.6 at 5.0 eV and 2.2 at 6.5 eV.", "Light of 589 nm lies above the direct gap, so the index there is the real part of a complex one, which we haven't tested and which can change fast with the wavelength. The mean index rises by 0.0863 from 656 to 486 nm, for an Abbe number of 14.3, which doesn't count, since the crystal absorbs at or near those wavelengths.", "Sunlight (AM1.5G) offers 41.5 mA/cm² above the band gap of 1.17 eV, of which a film 500 nm thick on a mirror, with no reflection at its front, absorbs 39.3. With only the radiative loss of a perfect absorber with that gap, a film's efficiency would be 31.6%. That is as uncertain as the absorption near the edge.", "The shift exceeds the gap that it corrects, so the strength of the absorption near the edge is uncertain. Local fields would lower the index and the absorption most for light polarised perpendicular to its chains. If p, d or f levels of I form a band edge, spin–orbit coupling mixes them, which can brighten a weak or forbidden transition, though not one that parity forbids, and can shrink the spread between polarisations. r²SCAN+rVV10 misplaces the f levels of Ce, so the transitions from or to them are unreliable.", "Spin–orbit coupling, which is left out, narrows the least direct gap by 0.35 eV, and may move the onsets by as much. The absorption at 589 nm could then be much stronger. A solar cell's efficiency could be far from this one.", "The remaining notes are on the crystal's structure and ground state.", "In r²SCAN+rVV10, a gap as narrow as this crystal's is often half the real one, or less.", "Its Ce comes out tetravalent, with no moment, which is doubtful in a compound without N, O, F or Cl: in our tests Ce was trivalent in all 30 such compounds that had a gap and a measured structure, though most of their formulas ask for that. So the real crystal, if it exists, may have moments on Ce, and then a narrower gap or none, whatever the method's usual error."]}, "run_times": {"this_property": ["HSE06 single point (18 atoms, 16 k-points): 80 s on 32 vCPUs (AMD EPYC).", "r²SCAN+rVV10 single point with independent-particle optics (18 atoms, 54 k-points, 228 bands, k·p interpolation between the k-points): 35 s on 16 vCPUs (AMD EPYC).", "r²SCAN+rVV10 single point with independent-particle optics (18 atoms, 54 k-points, 1 k-point for the optics, 49 empty bands): 1.8 min on 16 vCPUs (Intel Xeon).", "Together these used 81 vCPU-minutes."]}}